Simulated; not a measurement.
{"what": "The passage of one Mg atom through monolayer 1H-MoTe₂ with no defect.", "series": ["Metals through monolayer 1H-MoTe₂ with no defect (the metal changes)", "Mg through openings in monolayer 1H-MoTe₂ (the opening changes)", "Mg through sheets with no defect (the sheet changes)"], "method": "Plane-wave PAW DFT in our DFT code, with a smooth cutoff about 450 eV, Gaussian smearing of 0.01 eV, a dipole correction and a search for lower electronic states at each minimum and top. Structures, and every value that names no other method, are from r²SCAN+rVV10 on Γ alone, at its own lattice constant. The values of HSE06+rVV10, rev-vdW-DF2, RPBE are single points at those structures, and not their own minima or saddles. HSE06's rVV10 has our DFT code's own fitted damping. RPBE has no dispersion. Each value under energies includes the change that r²SCAN+rVV10 gave on a Γ-centred 3×3 k-mesh. The periodic cell is neutral, with one guest, and the sheet free-standing, with no substrate, metal film or field. Energies are static, with no zero-point or thermal terms, and with collinear spin and no spin–orbit coupling.", "search": "The learned potential PET-MAD-S 1.6 proposed the structures: it dropped the atom on up to ten spots of each face (or of one, where they're alike) and put it at 16 random places in the sheet, all within 2.6 Å of the cell's middle, and relaxed 10 ways through, of which 3 had their minima relaxed in DFT. The minima and tops given here were then relaxed in r²SCAN+rVV10, with every atom free and the cell fixed, the tops by a climbing elastic band. The atom was also dropped on any of the usual sites that those lacked in r²SCAN+rVV10 itself. The path is the lowest over all those hops, which may be joined through copies by symmetry. Hops that looked far lower than the highest weren't climbed. No path was tried on which the atom stays behind in place of one of the sheet's, so a lower route may exist. The landings and the path were chosen on the coarser k-mesh. In choosing the deepest minimum, one more within 0.15 eV of the lowest was also compared on the finer one.", "lab_check": "The barriers are unchecked, as we found no measured one for a metal's passage through a known opening. Against related measurements, mostly on supported sheets or bulk crystals, r²SCAN+rVV10 missed two of our marks. Taking a top under the free atom's energy plus 0.3 eV as passable, it gave 4 of 5 reported outcomes (3 of them inferred with DFT's help), but not the only one that was blocked, Au at bilayer silica. For K on graphene it gave a binding 46% (0.46 eV) stronger, and a height just over 7% lower, than those on graphite, against marks of 25% and 7%. It met our marks on 6 bond lengths in graphene's holes (1.2% off on average; 4 are EXAFS fits of N-doped carbon powders) and on adatoms' sites and magnetism (5 of 6 right, but not Co's site).", "known_errors": "The search can miss a lower path or minimum. A second one, with other random starts and twice the effort, moved 5 of 58 random cases' barriers by over 0.1 eV: one down by 0.4 eV (53%), and four up by 8 to 14%. Another learned potential led DFT to a barrier over 0.1 eV lower in 2 of 27 (by 4 to 5%), and to such a deeper minimum in 1 of 28 (by 7% of its binding). Cells about twice as large moved 10 barriers by 0.05 eV on average (1.5% of their mean, but 45% of the smallest), and their binding energies by up to 7%, though the cases that depend most on the k-mesh weren't among them. In 4 cases VASP, on the same structures, differed by up to 0.02 eV in the barrier (at most 8%) and up to 0.13 eV in the binding energy (29% of that one).", "definitions": "A minimum counts if the guest has pulled none of the sheet's atoms from its place, or else only where no other was found. A landing is the lowest such one that an atom dropped from that side relaxed into, which can lie within the sheet, or at which the proposed paths stopped at over 2.3 Å from the middle on that side, if the way from there has the same top. A barrier is the path's top over that landing, so it leaves out the energy to get away again afterwards. The binding energy is the free atom's and the empty sheet's, less that of the deepest minimum that counts, which needn't lie on the path. A height is over the sheet's middle plane, as that lies about the atom. The solid metal is hcp Mg.", "empty_sheet": {"cell": "Mo21Te42", "unstrained_lattice_constant_A": 3.54, "faces_are_alike": true, "widest_straight_channel_radius_to_the_nuclei_A": 2.04, "cell_moment_muB": {"r²SCAN+rVV10": 0.0, "HSE06+rVV10": 0.0, "rev-vdW-DF2": 0.0, "RPBE": 0.0}, "highest_filled_and_lowest_empty_level_from_the_upper_vacuum_eV": {"r²SCAN+rVV10": [-5.07, -3.9], "HSE06+rVV10": [-5.31, -3.77]}}, "free_atom_moment_muB": {"r²SCAN+rVV10": 0.0, "HSE06+rVV10": 0.0, "rev-vdW-DF2": 0.0, "RPBE": 0.0}, "energies": {"barrier_from_above_eV": {"r²SCAN+rVV10": 1.89, "HSE06+rVV10": 1.74, "rev-vdW-DF2": 2.42, "RPBE": 2.4}, "binding_energy_eV": {"r²SCAN+rVV10": 0.35, "HSE06+rVV10": 0.38, "rev-vdW-DF2": 0.28, "RPBE": 0.01}, "top_over_the_free_atom_eV": {"r²SCAN+rVV10": 1.54, "HSE06+rVV10": 1.36, "rev-vdW-DF2": 2.14, "RPBE": 2.4}, "deepest_minimum_over_the_solid_metal_eV": {"r²SCAN+rVV10": 1.46}, "top_over_the_solid_metal_eV": {"r²SCAN+rVV10": 3.35}}, "agreement": {"barrier_from_above": "The 4 functionals span 0.68 eV (36% of r²SCAN+rVV10's value), and agree on the sign.", "binding_energy": "The 4 functionals span 0.37 eV (106% of r²SCAN+rVV10's value), and agree on the sign.", "top_over_the_free_atom": "The 4 functionals span 1.04 eV (68% of r²SCAN+rVV10's value), and agree on the sign."}, "rates": {"about": "log₁₀ of the passages a second of an atom at the upper landing, by Arrhenius's law with an assumed, and not calculated, attempt frequency of 10¹³ per second. It leaves out getting away on the far side, and the atom's leaving by easier ways.", "at_100_C": {"r²SCAN+rVV10": -12.5, "HSE06+rVV10": -10.5, "rev-vdW-DF2": -19.7, "RPBE": -19.4, "spread_in_decades": 9.2}, "at_400_C": {"r²SCAN+rVV10": -1.2, "HSE06+rVV10": 0.0, "rev-vdW-DF2": -5.1, "RPBE": -5.0, "spread_in_decades": 5.1}}, "landing_from_above": {"height_A": 4.2, "nearest_neighbours_A": {"Te": [3.18, 3.18, 3.18]}, "guest_hirshfeld_moment_muB": 0.0, "guest_bader_charge_e": 0.56, "largest_move_of_a_sheet_atom_A": 0.05, "cell_moment_muB": {"r²SCAN+rVV10": 0.0, "HSE06+rVV10": 0.0, "rev-vdW-DF2": 0.0, "RPBE": 0.0}, "highest_filled_and_lowest_empty_level_from_the_upper_vacuum_eV": {"r²SCAN+rVV10": [-4.38, -3.83], "HSE06+rVV10": [-4.54, -3.7]}}, "top_of_the_path": {"height_A": 2.44, "nearest_neighbours_A": {"Te": [2.56, 2.64, 2.64], "Mo": [2.94]}, "guest_hirshfeld_moment_muB": 0.04, "guest_bader_charge_e": 1.55, "sheet_bonds_opened": ["Mo–Te from 2.72 to 4.52 Å"], "largest_move_of_a_sheet_atom_A": 1.05, "cell_moment_muB": {"r²SCAN+rVV10": 0.0, "HSE06+rVV10": 0.0, "rev-vdW-DF2": 2.0, "RPBE": 2.0}, "highest_filled_and_lowest_empty_level_from_the_upper_vacuum_eV": {"r²SCAN+rVV10": [-4.56, -4.15], "HSE06+rVV10": [-4.75, -4.01]}, "energy_of_bending_the_sheet_alone_eV": 4.01}, "path": {"about": "From above to below, in r²SCAN+rVV10, without the finer mesh. Energies count from the landing from above, and the images' include the smearing's entropy.", "steps": [{"minimum_eV": 0.0, "height_A": 4.2, "nearest_neighbours_A": {"Te": [3.18, 3.18, 3.18]}}, {"hop": "climbed", "top_eV": 0.08, "images_height_A": [4.2, 4.4, 4.52, 4.43, 4.28], "images_eV": [0.0, 0.05, 0.08, 0.07, 0.05], "images_cell_moment_muB": [0, 0, 0, 0, 0]}, {"minimum_eV": 0.05, "height_A": 4.28, "nearest_neighbours_A": {"Te": [3.24, 3.24, 3.24]}}, {"hop": "climbed", "top_eV": 1.79, "images_height_A": [4.28, 4.49, 3.88, 3.04, 2.44, 1.75, 0.98, 0.42, 0.0], "images_eV": [0.05, 0.07, 0.06, 1.38, 1.79, 1.38, 1.06, 0.79, 0.56], "images_cell_moment_muB": [0.0, 0.0, 0.0, 0.0, 0.0, 0.0, 0.0, 2.0, 2.0]}, {"minimum_eV": 0.56, "height_A": 0.0, "nearest_neighbours_A": {"Mo": [2.63, 2.8, 3.1], "Te": [2.64, 2.65, 2.87, 2.87]}}, {"hop": "a copy of another by symmetry", "top_eV": 1.79, "images_height_A": [-0.0, -0.42, -0.98, -1.75, -2.44, -3.04, -3.88, -4.49, -4.28], "images_eV": [0.56, 0.79, 1.06, 1.38, 1.79, 1.38, 0.06, 0.07, 0.05], "images_cell_moment_muB": [2.0, 2.0, 0.0, 0.0, 0.0, 0.0, 0.0, 0.0, 0.0]}, {"minimum_eV": 0.05, "height_A": -4.28, "nearest_neighbours_A": {"Te": [3.24, 3.24, 3.24]}}, {"hop": "a copy of another by symmetry", "top_eV": 0.08, "images_height_A": [-4.28, -4.43, -4.52, -4.4, -4.2], "images_eV": [0.05, 0.07, 0.08, 0.05, 0.0], "images_cell_moment_muB": [0, 0, 0, 0, 0]}, {"minimum_eV": 0.0, "height_A": -4.2, "nearest_neighbours_A": {"Te": [3.18, 3.18, 3.18]}}], "higher_paths_tops_eV": [1.94, 2.15, 2.16]}, "structures": {"about": "Cartesian positions in Å, from r²SCAN+rVV10, of the guest and of 24 of the sheet's atoms about its way.", "cell": [[15.928, 3.065, 0.0], [-10.619, 12.261, 0.0], [0.0, 0.0, 18.0]], "empty": ["Mo 0.00 2.04 0.00", "Te 1.77 1.02 1.80", "Te 1.77 1.02 -1.80", "Te 0.00 4.09 1.80", "Te 0.00 4.09 -1.80", "Mo 5.31 -1.02 0.00", "Mo 3.54 2.04 0.00", "Te 5.31 1.02 1.80", "Te 5.31 1.02 -1.80", "Te -3.54 -2.04 1.80", "Te -3.54 -2.04 -1.80", "Mo 0.00 -4.09 0.00", "Te 1.77 -5.11 1.80", "Te 1.77 -5.11 -1.80", "Mo -1.77 -1.02 0.00", "Te 0.00 -2.04 1.80", "Te 0.00 -2.04 -1.80", "Mo -3.54 2.04 0.00", "Te -1.77 1.02 1.80", "Te -1.77 1.02 -1.80", "Mo 3.54 -4.09 0.00", "Mo 1.77 -1.02 0.00", "Te 3.54 -2.04 1.80", "Te 3.54 -2.04 -1.80"], "landing_from_above": ["Mg 1.77 -1.02 4.24", "Mo -0.02 2.04 0.00", "Te 1.77 1.05 1.82", "Te 1.77 1.00 -1.77", "Te -0.01 4.09 1.79", "Te 0.00 4.08 -1.80", "Mo 5.31 -1.01 0.00", "Mo 3.56 2.04 0.00", "Te 5.33 1.03 1.81", "Te 5.31 1.02 -1.80", "Te -3.55 -2.04 1.79", "Te -3.53 -2.04 -1.80", "Mo 0.01 -4.10 0.00", "Te 1.77 -5.13 1.81", "Te 1.77 -5.11 -1.80", "Mo -1.77 -1.01 0.00", "Te -0.02 -2.06 1.82", "Te 0.02 -2.03 -1.77", "Mo -3.54 2.05 -0.01", "Te -1.79 1.03 1.81", "Te -1.77 1.02 -1.80", "Mo 3.53 -4.10 0.00", "Mo 1.77 -1.02 0.05", "Te 3.56 -2.06 1.82", "Te 3.52 -2.03 -1.77"], "top_of_the_path": ["Mg 1.57 -1.14 2.62", "Mo -0.07 2.14 0.00", "Te 1.74 1.39 1.86", "Te 1.70 1.20 -1.89", "Te -0.03 4.21 1.75", "Te -0.04 4.12 -1.85", "Mo 5.45 -1.22 -0.07", "Mo 3.43 2.27 -0.08", "Te 5.20 0.97 1.60", "Te 5.20 0.96 -1.77", "Te -3.79 -2.07 1.89", "Te -3.49 -2.04 -1.73", "Mo -0.07 -4.21 0.24", "Te 1.83 -5.17 1.88", "Te 1.70 -5.04 -1.71", "Mo -1.93 -1.04 0.24", "Te -0.64 -2.40 2.38", "Te 0.34 -1.85 -1.06", "Mo -3.55 2.02 0.01", "Te -1.80 1.08 1.87", "Te -1.77 0.91 -1.71", "Mo 3.59 -4.19 0.01", "Mo 2.68 -0.50 -0.03", "Te 3.85 -2.25 1.88", "Te 3.67 -2.19 -1.89"]}, "run_times": ["relaxation with r²SCAN+rVV10 in our DFT code (3 atoms): 9 s on 8 vCPUs (AMD EPYC).", "starting structures, relaxed by the learned potential PET-MAD-S 1.6 (63 atoms): 33 s on 4 vCPUs (AMD EPYC).", "r²SCAN+rVV10 relaxations in our DFT code, with searches for lower electronic states, 12 runs (63 to 64 atoms): 117 to 831 s each on 16 vCPUs (AMD EPYC).", "a search for resting places and paths, by the learned potential PET-MAD-S 1.6 (64 atoms): 651 s on 8 vCPUs (Intel Xeon).", "r²SCAN+rVV10 climbing elastic band in our DFT code, with a search for lower electronic states at its top, 8 runs (64 atoms): 260 to 4,459 s each on 16 vCPUs (AMD EPYC).", "single points in our DFT code, with searches for lower electronic states, by r²SCAN+rVV10, rev-vdW-DF2, RPBE, 5 runs (1 to 64 atoms): 26 to 1,673 s each on 16 vCPUs (AMD EPYC, Intel Xeon, Intel Xeon 6975P-C).", "HSE06+rVV10 single point in our DFT code, started from r²SCAN+rVV10's, with searches for lower electronic states, 3 runs (63 to 64 atoms): 39 to 67 s each on one H200.", "single points in our DFT code, with searches for lower electronic states, by r²SCAN+rVV10 (63 atoms): 197 s on 16 vCPUs (AMD EPYC).", "HSE06+rVV10 single point in our DFT code, started from r²SCAN+rVV10's, with searches for lower electronic states (1 atoms): 22 s on one H100.", "r²SCAN+rVV10 relaxation of the solid metal in our DFT code (2 atoms): 8 s on 8 vCPUs (AMD EPYC)."]}